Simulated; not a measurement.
{"formula": "Mg2In2Ga15", "space_group": "R-3m", "property": "orbital make-up of the electronic states", "method": {"name": "r²SCAN, with Löwdin's projections of the states", "program": "our DFT code", "known_error": "In our tests on 61 crystals, our DFT code and VASP agreed within 0.05 eV on a centre and 1 point on a share nine times in ten, but another choice of orbitals often changes a share by 10 to 60% of itself, and typically moves a centre by 0.1 eV, or by 0.3 for an early metal's d and 0.7 for a metal's p."}, "notes": ["Our DFT code projects the states on free atoms' orbitals, made orthogonal by Löwdin's method, and our own script averages over energy, so counts and shares are approximate.", "A shell's centre is the mean energy of the middle 80% of its filled states, over all its element's atoms, and its marks are the means around their 10% and 90% points. Its count includes its share of the bonds, so a formally empty shell has one too.", "Energies are from the Fermi level, and states are counted down to −17 eV. A shell may have gaps between its marks, so its centre is a mean and needn't be a level. Weight in a distant band can pull a mark far out, and the centre too.", "Densities of states are of both spins, and are converged to about 5%, except beside narrow peaks and in dips. Those at the Fermi level are averaged over about 0.1 eV, so beside a steep edge they take in its tail.", "The rest of the states lies in shells that aren't named, such as most elements' outer s, or in no orbital, as between the atoms. Most metals' empty p shells aren't projected on, so their neighbours' counts and shares take in part of that weight.", "These states are calculated without spin–orbit coupling, which would split In 5p."], "caution": "The crystal's structure or ground state is in some doubt; see the notes after the results.", "values": {"filled_shells": {"In 5s": {"electrons_per_atom": 1.3, "centre_eV": -4.07, "lower_mark_eV": -7.8, "upper_mark_eV": -0.8}, "In 5p": {"electrons_per_atom": 1.4, "centre_eV": -3.64, "lower_mark_eV": -9.1, "upper_mark_eV": -0.5}, "Ga 4s": {"electrons_per_atom": 1.2, "centre_eV": -5.79, "lower_mark_eV": -10.0, "upper_mark_eV": -1.3}, "Ga 4p": {"electrons_per_atom": 2.0, "centre_eV": -3.87, "lower_mark_eV": -8.7, "upper_mark_eV": -0.6}}, "states_at_the_fermi_level_per_eV_per_atom": 0.39, "mean_states_per_eV_per_atom_in_ranges_from_the_fermi_level": {"−1.5 to 0 eV": 0.38, "−0.3 to 0 eV": 0.37, "0 to 0.3 eV": 0.38, "0 to 1.5 eV": 0.37}, "shares_at_the_fermi_level_percent": {"Ga 4p": 66, "Ga 4s": 17, "In 5p": 8, "In 5s": 4, "the rest": 4}, "states_at_the_fermi_level_per_eV_per_atom_of_its_element": {"In 5s": 0.14, "In 5p": 0.31, "Ga 4s": 0.086, "Ga 4p": 0.33}}, "structure": {"cell": {"a": 9.28, "c": 15.177}, "sites": [["Mg", "6c", 0, 0, 0.1089], ["In", "6c", 0, 0, 0.391], ["Ga", "9d", 0.5, 0, 0.5], ["Ga", "18f", 0.2776, 0, 0], ["Ga", "18h", 0.1738, 0.8262, 0.4456]], "relaxed_in": "r²SCAN", "starting_structure": "a calculated one from the Alexandria database"}, "ground_state": {"method": "r²SCAN", "program": "our DFT code", "energy_above_hull_meV_per_atom": 118, "magnetic_order": "none"}, "notes_on_the_results": {"notes": ["Within 1.5 eV of the Fermi level the density of states, per eV and atom and averaged over about 0.1 eV, is highest (0.41) at +1.35 eV. Within 1.5 eV of the Fermi level it is lowest (0.32) at +0.50 eV.", "The remaining notes are on the crystal's structure and ground state.", "The crystal's relaxation moved far from the starting structure."]}, "run_times": {"this_property": ["Our DFT code, r²SCAN single point with density of states (19 atoms, 5×5×5 k-mesh, 10×10×10 k-mesh for the density of states): 31 s on 16 vCPUs (AMD EPYC)."]}}